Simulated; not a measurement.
{"formula": "Ba2Ag2In", "space_group": "Immm", "property": "relaxed structure and formation energy", "method": {"name": "r²SCAN", "program": "dft", "known_error": "On alloys and other crystals with few anions or none in our tests, it missed measured formation enthalpies by 0.05 eV per atom and volumes by 1.5% on average. Its competing phases and elements may have used any of our builds. Put on one zero, their energies agreed within 0.13 meV per atom in nine of ten, but about one magnetic run in fifty ended in another state."}, "notes": ["A learned potential took the relaxation's first steps, and DFT finished it. No distortion of lower symmetry was looked for, except any that an order of spins or orbitals brings, so the crystal may be unstable against one.", "The hull is built from a list of measured and predicted phases of these elements, in the same method. Most of those were relaxed by a learned potential and then loosely by DFT, which in a few left the potential's cell as it was.", "In our tests the cohesive energies of 22 transition metals missed by 0.4 eV per atom on average, and a compound carries its elements' errors in proportion.", "The states at the Fermi level are averaged over about 0.1 eV.", "The formation energy is relative to bcc Ba, fcc Ag and tetragonal In.", "Our list of phases has no other structure of this formula, so none was compared."], "structure": {"cell": {"a": 4.947, "b": 6.33, "c": 10.088}, "sites": [["Ba", "4i", 0, 0, 0.2988], ["Ag", "4g", 0, 0.2672, 0], ["In", "2b", 0, 0.5, 0.5]], "relaxed_in": "r²SCAN", "before_relaxation": {"source": "a calculated one from the Alexandria database", "space_group": "Immm", "cell": {"a": 4.951, "b": 6.514, "c": 10.086}, "sites": [["Ba", "4i", 0, 0, 0.2981], ["Ag", "4g", 0, 0.271, 0], ["In", "2b", 0, 0.5, 0.5]]}}, "values": {"formation_energy_eV_per_atom": -0.378, "energy_above_hull_meV_per_atom": 28, "cohesive_energy_eV_per_atom": 2.82, "band_gap_eV": 0.0, "states_at_fermi_level_per_eV_per_atom": 0.73, "unenhanced_sommerfeld_coefficient_mJ_per_K2_per_mol_of_atoms": 1.73, "density_g_per_cm3": 6.36, "volume_Å3_per_atom": 31.59, "magnetic_order": "none", "dimensions_of_bonding": 3, "is_polar": false, "nearest_neighbours_Å": {"Ag–Ag": 2.95, "Ag–In": 3.0, "Ba–Ag": 3.46}, "neighbours": {"Ba": "6 Ag (2 at 3.46 and 4 at 3.52 Å), 4 In (2 at 3.76 and 2 at 3.90 Å) and 5 Ba (1 at 4.06 and 4 at 4.14 Å)", "Ag": "2 Ag at 2.95 and 3.38 Å, 2 In at 3.00 Å and 6 Ba (2 at 3.46 and 4 at 3.52 Å)", "In": "4 Ag at 3.00 Å and 8 Ba (4 at 3.76 and 4 at 3.90 Å) [icosahedron]"}, "lowest_mixture_of_other_formulas": [{"formula": "BaAg2", "space_group": "P6/mmm", "share_of_atoms": 0.6, "formation_energy_eV_per_atom": -0.291, "structure_is_from": "the Materials Project"}, {"formula": "BaIn", "space_group": "Cmcm", "share_of_atoms": 0.4, "formation_energy_eV_per_atom": -0.579, "structure_is_from": "the Materials Project"}], "energy_above_that_mixture_meV_per_atom": 28}, "notes_on_the_results": {"notes": ["The BaAg₂ in the mixture lies 7 meV per atom below a measured form, which is in space group Imma (COD 2009180).", "The relaxed crystal is itself among the listed phases, one from Alexandria.", "No lower state came from starting with parallel spins."]}, "run_times": {"relaxation_and_ground_state": ["The learned potential PET-MAD, first guess at the structure, which DFT may not use (5 atoms): 14 s on 4 vCPUs (AMD EPYC).", "r²SCAN single point, 5 runs (5 atoms): from 9 s (240 k-points, light settings) to 19 s (240 k-points, spin-polarised, light settings) on 4 vCPUs (Intel Xeon), summing to 67 s.", "r²SCAN relaxation, 2 runs (5 atoms): 14 s (240 k-points, 6 steps) and 54 s (576 k-points, 5 steps) on 4 vCPUs.", "r²SCAN single point with band energies (5 atoms, 300 k-points, bands at 270 k-points): 25 s on 4 vCPUs (AMD EPYC 9R45).", "Together these used 12 vCPU-minutes."]}}